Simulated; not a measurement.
{"formula": "Fr2MnCl5", "space_group": "I4mm", "property": "refractive index and optical absorption", "method": {"name": "r²SCAN+U+rVV10 by independent particles, moved to HSE06's gap, without excitons, local fields, phonons or spin–orbit coupling", "program": "dft", "known_error": "We have no test on magnets, and in our tests on 54 other crystals with direct gaps over 1.2 eV, it missed the refractive index measured below the gap by 3% on average."}, "notes": ["In a magnet one shift for all transitions is crude, and those within an ion's own shell, which colour many such crystals, are missing.", "The onsets share the error of HSE06's gap. In our tests on 44 magnetic insulators of 3d metals, HSE06 missed the measured gap, mostly an edge of absorption, by 0.7 eV on average, and was usually too wide.", "Coordinates of k are in the reciprocal axes of the conventional cell.", "The remaining notes are on the crystal's structure and ground state.", "Nearly all the compounds of Fr from which the hull is built are copies of like elements' compounds, so a missing competing phase is likelier than usual.", "In our tests on five chlorides and bromides, the gap in r²SCAN with a U was up to 1.5 eV too narrow.", "r²SCAN+U+rVV10 can choose the wrong magnetic order, or give one to a crystal that really has none."], "values": {"refractive_index_at_long_wavelengths": 1.76, "electronic_permittivity": 3.1, "refractive_index_at_589_nm": 1.91, "refractive_index_at_589_nm_by_polarisation": {"across c": 1.98, "along c": 1.77}, "birefringence_at_long_wavelengths": 0.132, "birefringence_at_589_nm": 0.207, "abbe_number": null, "onset_of_direct_absorption_at_1_per_μm_eV": 2.32, "onset_above_band_gap_eV": 0.3, "onset_of_direct_absorption_at_10_per_μm_eV": 2.35, "direct_absorption_at_589_nm_per_μm": 0, "efficiency_of_an_ideal_solar_cell_0.5_μm_thick_by_direct_absorption_percent": 12.2}, "structure": {"cell": {"a": 7.339, "c": 10.154}, "sites": [["Fr", "4b", 0, 0.5, 0], ["Mn", "2a", 0, 0, 0.2179], ["Cl", "2a", 0, 0, 0.9833], ["Cl", "8c", 0.2192, 0.2192, 0.2539]], "relaxed_in": "r²SCAN+U+rVV10 (U = 1.7 eV on Mn)", "starting_structure": "a guess, made by putting other elements into another crystal's structure, with its cell estimated from like compounds, by learned potentials and a fit to DFT's volumes"}, "ground_state": {"method": "r²SCAN+U+rVV10", "program": "dft", "energy_above_hull_meV_per_atom": 23, "magnetic_order": "ferromagnetic"}, "notes_on_the_results": {"notes": ["Every transition is moved up by 1.11 eV, which makes the least direct gap 2.32 eV, as in HSE06. The band gap in HSE06 is 2.03 eV, and without phonons nothing is absorbed between the two.", "The transition across r²SCAN+U+rVV10's least direct gap, at a point near k = (0.18, 0.18, 0), is weak: its Kane energy 2|p|²/m is 0.04 eV, as a mean over polarisations (0.05 across c and 0.02 along c). The first transition at that point whose mean Kane energy is 1 eV or more lies 2.63 eV higher. But absorption is strong just above that gap, so the transition across the least direct gap doesn't describe the edge.", "Up to 9 eV, the mean ε₂, smoothed by 0.1 eV, has 6 peaks, of which the lowest in energy and the most prominent are 1.3 at 2.9 eV, 2.5 at 4.9 eV, 1.9 at 6.3 eV and 1.2 at 7.8 eV.", "The mean index doesn't rise from 656 nm to 486, where it is 1.85 and 1.71, so it has no Abbe number.", "Sunlight (AM1.5G) offers 14.0 mA/cm² above the band gap of 2.03 eV, of which a film 500 nm thick on a mirror, with no reflection at its front, absorbs 7.7 by direct transitions. With only the radiative loss of a perfect absorber with that gap, a film's efficiency would be 12.2%."]}, "run_times": {"this_property": ["HSE06 single point with band energies (8 atoms, 3×3×3 k-mesh, bands at 5 k-points, spin-polarised): 32 s on 16 vCPUs (Intel Xeon).", "r²SCAN+U+rVV10 single point with independent-particle optics, 2 runs (8 atoms, 144 k-points, spin-polarised): 70 s (1 k-point for the optics, 19 empty bands) and 21 min (53 empty bands, k·p interpolation between the k-points) on 4 vCPUs (Intel Xeon).", "Together these used 96 vCPU-minutes."]}}